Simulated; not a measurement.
{"material": "amorphous Al₆₉Si₂₃Ca₈ oxide", "nominal_atomic_percent": {"Al": 26.8, "Ca": 3.11, "O": 61.17, "Si": 8.93}, "how_its_cells_were_made": "The learned potential PET-MAD-S 1.6 cooled 6 melts of about 100 atoms (starting temperature 3500 to 4000 K) at 77 to 89 K/ps, with its pressure corrected to DFT's, to 45% of their starting temperature, and then to 300 K in a few ps. VASP, in r²SCAN+rVV10 without spin, then relaxed each glass's atoms and volume at 0 K. Springs kept the hot anions from pairing. So fast a quench leaves more disorder than a real glass has, and the composition may really crystallise or unmix.", "cell": "Number 5 of 6. One cell's values scatter about the glass's.", "atoms_in_the_cell": {"Al": 28, "Ca": 3, "O": 63, "Si": 9}, "structure": {"method": "A learned potential's quench, last relaxed in r²SCAN+rVV10 by our DFT code.", "cubic_cell_side_angstrom": 10.525, "positions_angstrom": {"Al": [[1.41, 4.02, 3.57], [6.18, 8.52, 3.2], [9.93, 5.71, 5.13], [4.76, 2.76, 8.91], [1.01, 10.17, 8.07], [8.79, 10.51, 9.47], [2.61, 7.74, 8.02], [9.66, 2.13, 0.33], [1.77, 5.1, 6.59], [8.17, 7.59, 10.44], [6.08, 8.64, 8.9], [8.22, 3.03, 2.71], [0.52, 10.07, 4.79], [1.37, 2.81, 8.76], [0.21, 2.2, 6.37], [5.65, 5.93, 0.12], [2.02, 7.56, 4.92], [5.42, 2.11, 6.44], [3.79, 10.39, 8.45], [7.76, 6.14, 7.24], [6.68, 5.07, 4.87], [8.02, 3.03, 8.12], [2.8, 6.67, 2.05], [3.72, 9.31, 3.68], [8.97, 9.87, 2.04], [10.04, 5.48, 8.58], [10.4, 7.74, 2.76], [0.61, 8.47, 0.08]], "Ca": [[5.71, 10.45, 0.97], [3.19, 4.11, 0.58], [10.51, 5.29, 0.97]], "O": [[2.12, 9.32, 4.65], [3.89, 0.55, 3.56], [6.64, 0.89, 5.76], [3.18, 7.39, 3.62], [2.01, 2.49, 3.08], [4.05, 6.24, 0.88], [10.1, 9.43, 3.39], [2.25, 6.88, 6.51], [2.34, 0.29, 9.37], [0.06, 5.69, 6.86], [1.19, 7.38, 1.57], [4.25, 7.14, 8.23], [4.46, 1.31, 7.73], [0.4, 7.05, 4.41], [3.04, 3.06, 9.18], [3.14, 1.15, 1.16], [6.28, 2.88, 7.86], [8.42, 4.76, 8.18], [4.98, 5.12, 4.5], [2.39, 4.71, 4.9], [5.0, 4.81, 9.18], [6.59, 6.99, 9.4], [4.15, 2.73, 5.44], [4.75, 8.87, 2.27], [1.56, 7.58, 9.36], [4.8, 9.59, 9.61], [1.29, 3.46, 7.01], [9.5, 6.56, 9.87], [8.87, 2.42, 6.58], [1.93, 5.04, 2.21], [9.46, 8.4, 1.1], [0.49, 4.28, 9.43], [4.46, 2.92, 2.29], [5.92, 9.23, 7.26], [0.49, 1.21, 5.05], [10.4, 4.23, 4.35], [5.34, 2.13, 10.44], [7.17, 6.67, 1.17], [6.08, 4.43, 0.91], [6.94, 2.1, 1.93], [6.75, 3.29, 5.39], [2.61, 9.42, 7.48], [9.08, 0.53, 0.78], [3.71, 4.83, 6.92], [7.48, 4.6, 3.2], [0.6, 1.36, 7.89], [8.58, 7.66, 7.51], [10.36, 9.6, 9.3], [6.1, 5.79, 6.84], [8.55, 1.87, 3.97], [8.22, 5.72, 5.56], [8.69, 1.99, 9.37], [6.77, 6.93, 3.7], [9.26, 6.35, 2.71], [1.22, 9.89, 1.02], [0.88, 1.96, 0.03], [7.34, 9.57, 2.48], [7.51, 9.25, 9.93], [5.43, 9.2, 4.71], [7.97, 9.2, 5.51], [10.51, 9.38, 6.47], [8.43, 10.37, 7.74], [9.41, 3.38, 1.5]], "Si": [[3.35, 1.74, 2.68], [5.77, 2.93, 1.26], [4.81, 5.7, 7.83], [3.92, 4.29, 5.31], [1.85, 0.64, 0.34], [6.47, 9.71, 5.85], [8.92, 9.11, 6.87], [7.83, 2.09, 5.35], [7.67, 6.13, 2.62]]}}, "density": {"method": "The volume that VASP's r²SCAN+rVV10 gave after the learned potential's quench.", "known_error": "It was 4% from the measured density (root mean square) in 45 oxide glasses and dense films.", "g_per_cm3": 3.04}, "thermal_conductivity": {"method": "Calculated by the harmonic theory of Allen and Feldman, in r²SCAN+rVV10 without spin, by our plane-wave PAW DFT code. That relaxed the cell's atoms again at its volume, to 0.003 eV/Å, and found its force constants by perturbation theory, at 500 eV and Γ. They were interpolated to 4×4×4 wavevectors, with the long-ranged forces of the Born charges. A mode's diffusivity sums its couplings to the others by the heat flux, and we gave that sum's delta function a Gaussian's standard deviation of 1.4 meV, which is four spacings of the lower half of the modes. The modes have Bose–Einstein statistics, and the structure is frozen at every temperature. Anharmonicity, the long free paths of sound waves, any electrons' heat and a film's interfaces are left out.", "known_error": "It usually reads low, and it failed its check on films. For about 55 bulk oxide glasses at room temperature, it gave a median 0.8 of the measured value, and 0.65 to 1.1 for eight in ten. About a quarter of those were measured as diffusivities, which we multiplied by our own heat capacities. For 19 oxide and nitride films the median was 0.8 too, but that range was 0.5 to 1.6, and it predicted the changes between one laboratory's films no better than assuming none. In–Zn and In–Ga–Zn oxides read 0.45 to 0.75, and no oxide of Hf or Zr could be checked. Other temperatures are nearly unchecked, and the cold values can be much lower still, as Si₃N₄'s was at 100 K.", "at_300_k_w_per_m_k": 1.28, "along_x_y_and_z_at_300_k_w_per_m_k": [1.38, 1.24, 1.21], "by_temperature_w_per_m_k": {"100 K": 0.522, "150 K": 0.805, "200 K": 1.01, "250 K": 1.17, "300 K": 1.28, "400 K": 1.42, "500 K": 1.5, "600 K": 1.55}}, "dielectric_response": {"method": "Perturbation theory in r²SCAN+rVV10 by our DFT code, on a shifted 2×2×2 mesh, with the ions' part from the harmonic modes at Γ. One soft mode can dominate that part in a cell.", "known_error": "These weren't themselves checked against measurements. In 356 oxide cells both constants were a median 2% above those of a method in VASP, whose static constant erred by about 25% against measured oxides. That one was 1.6 to 1.8 times too high for five of nine films with much La or Zr, and only 0.4 to 0.6 of the four highest measured constants, those of Nb₂O₅, SrTa₂O₆, LaLuO₃ and a bismuth borate.", "electronic_dielectric_constant": 2.75, "static_dielectric_constant": 8.23, "mean_born_charges_e": {"Al": 2.78, "Ca": 2.34, "O": -1.79, "Si": 3.14}}, "run_times": ["r²SCAN+rVV10 relaxation, perturbation theory with a field and Allen–Feldman sums in our DFT code (103 atoms): 360 s on 16 vCPUs (AMD EPYC)."]}